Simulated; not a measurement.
{"formula": "ZnSc2S4", "space_group": "Fd-3m", "property": "relaxed structure and ground state", "method": {"name": "BEEF-vdW", "program": "VASP 6.6.1", "in_general": "The crystal is relaxed with density functional theory in VASP, a plane-wave PAW code, using BEEF-vdW, a nonlocal van der Waals functional that was trained on molecules, solids and surfaces, with spin. DFT starts from a learned potential's guess (PET-MAD or PET-OMat) where that lies near the starting structure, and from the starting structure too where the guess goes far. A few collinear magnetic orders are tried wherever a moment survives, and the relaxation keeps the starting symmetry unless such an order lowers it. All this is at 0 K, for perfectly ordered crystals, without zero-point energy, spin–orbit coupling or a Hubbard U. VASP gives the energies, forces and stresses, and our own optimiser moves the atoms and the cell, with the stress corrected for the finite cutoff."}, "values": {"volume_Å3_per_atom": 21.13, "density_g_per_cm3": 3.18, "formation_energy_eV_per_atom": -1.642, "band_gap_eV": 0.75, "least_direct_gap_eV": 0.75, "magnetic_order": "none"}, "structure": {"origin_choice": 2, "cell": {"a": 10.577}, "sites": [["Zn", "8a", 0.125, 0.125, 0.125], ["Sc", "16d", 0.5, 0.5, 0.5], ["S", "32e", 0.2553, 0.2553, 0.2553]], "relaxed_in": "BEEF-vdW", "starting_structure": "a calculated one from the Materials Project", "before_relaxation": {"space_group": "Fd-3m", "origin_choice": 2, "cell": {"a": 10.5}, "sites": [["Zn", "8a", 0.125, 0.125, 0.125], ["Sc", "16d", 0.5, 0.5, 0.5], ["S", "32e", 0.2544, 0.2544, 0.2544]]}}, "notes_on_the_results": {"notes": ["Relaxed ZnSc₂S₄: space group Fd-3m, 14 atoms in the primitive cell, 21.13 Å³ per atom, 3.18 g/cm³", "Neighbours: Zn has 4 S at 2.39 Å [ZnS₄ tetrahedron]. Sc has 6 S at 2.59 Å [ScS₆ octahedron]. S has 1 Zn at 2.39 Å and 3 Sc at 2.59 Å. The shortest Sc–Sc distance is 3.74 Å.", "Formation energy: −1.642 eV per atom, from hcp Zn (space group P6_3/mmc), hcp Sc (space group P6_3/mmc, ferromagnetic in BEEF-vdW, unlike the real metal) and orthorhombic S₈ (space group Fddd).", "Magnetism: no moments survive from a start with parallel spins.", "Band gap (BEEF-vdW): 0.75 eV, direct, at Γ."]}, "run_times": {"this_calculation": ["VASP, BEEF-vdW single point, 2 runs (14 atoms): 55 s (16 k-points, spin-polarised, light settings) and 1.7 min (4×4×4 k-mesh) on 16 vCPUs.", "The learned potential PET-OMat, finite-difference Hessian to precondition DFT's relaxation (14 atoms): 11 s on 4 vCPUs (AMD EPYC).", "VASP, BEEF-vdW relaxation (14 atoms, 3×3×3 k-mesh, 4 steps): 3.8 min on 16 vCPUs (Intel Xeon).", "VASP, BEEF-vdW single point with band energies (14 atoms, 4×4×4 k-mesh, bands at 34 k-points): 3.1 min on 16 vCPUs (AMD EPYC).", "Together these used 2.6 vCPU-hours."]}}